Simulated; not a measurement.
{"formula": "La2PdInO6", "space_group": "P2_1/c", "property": "vacancy", "of": {"defect": "Pd vacancy", "charge": 0}, "method": {"name": "r²SCAN supercell, relaxed in a fixed cell", "program": "dft", "known_error": "In 25 pure metals the vacancy's energy was 0.3 eV from the measured one on average and up to 1.1 eV off, and five vacancies other than O's in compounds with a gap were 0.2 to 1.1 eV too low; no alloy or metallic compound was checked, and of magnetic compounds only two oxides, whose O vacancies were 0.3 and 0.9 eV too high."}, "notes": ["Only the neutral defect was calculated, though in a crystal with a gap a charged one may cost less.", "The remaining notes are on the crystal's structure and ground state.", "r²SCAN can choose the wrong magnetic order, or give one to a crystal that really has none."], "caution": "Some of these results are doubtful; see the notes after them.", "values": {"formation_energy_with_its_atom_put_in_its_element_eV": null, "element_as": null, "change_of_net_moment_muB": null}, "structure": {"cell": {"a": 5.65, "b": 6.06, "c": 9.756, "beta": 125.12}, "sites": [["La", "4e", 0.2324, 0.0683, 0.7511], ["Pd", "2a", 0, 0, 0], ["In", "2d", 0.5, 0, 0.5], ["O", "4e", 0.1397, 0.1851, 0.4418], ["O", "4e", 0.2497, 0.6895, 0.4495], ["O", "4e", 0.35, 0.0374, 0.2411]], "relaxed_in": "r²SCAN", "starting_structure": "a calculated one from the Alexandria database"}, "ground_state": {"method": "r²SCAN", "program": "dft", "energy_above_hull_meV_per_atom": 61, "magnetic_order": "antiferromagnetic"}, "notes_on_the_results": {"notes": ["Those differ slightly, which adds to the error of any difference between the runs, and can by itself fail a check.", "Its energy isn't settled. It changes the moments of atoms over 5.2 Å away by up to 0.6 μB, so the supercell has left the crystal's magnetic state. In a supercell of 80 atoms that repeats every 11.3 Å, the calculation gave 0.40 eV for the vacancy on Pd, against fcc Pd (space group Fm-3m, ferromagnetic in r²SCAN, unlike the real metal; the moments lower that metal by about 10 meV per Pd atom). A lone vacancy's energy in this crystal may be very different, so nothing here counts as a value. A learned potential (PET-OMat) gave DFT its first guess. Eight further starting structures for DFT had a new bond between two of the vacancy's anions. Those gave no clearly lower form.", "The remaining notes are on the crystal's structure and ground state.", "Without a U, the gap in r²SCAN of a compound with moments on an open d shell can be several times too narrow."]}, "run_times": {"this_property": ["The learned potential PET-OMat, relaxations of a supercell with a vacancy (79 atoms, 2 defect positions): 71 s on 16 vCPUs (AMD EPYC).", "r²SCAN relaxation in a fixed cell, 10 runs (79 atoms, 12 k-points, spin-polarised): from 98 s (8 steps) to 4.8 min (12 steps) on 16 vCPUs (AMD EPYC), summing to 34 min.", "r²SCAN single point, 6 runs (spin-polarised): from 14 s (40 atoms, 24 k-points) to 3.7 min (79 atoms, 12 k-points) on 16 vCPUs (AMD EPYC), summing to 11 min.", "r²SCAN relaxation in a fixed cell, 2 runs (12 k-points, spin-polarised): 15 min (80 atoms, 7 steps) and 48 min (79 atoms, 16 steps) on 16 vCPUs (AMD EPYC).", "Together these used 29 vCPU-hours.", "Its runs, timed or not, include those on the perfect crystal, but not any shared ones behind its element's energy."]}}